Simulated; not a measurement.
{"formula": "Hf2ZrMn", "space_group": "P4/mmm", "property": "plasma frequency and Fermi velocity", "method": {"name": "r²SCAN", "program": "The DFT code and BoltzTraP2 26.3.1", "known_error": "In our tests on 28 metals, its plasma frequencies missed the measured ones by 13% in the median and were mostly too high, most of all in the magnets Fe and FeSn, at 1.7 and 2.6 times the measured."}, "notes": ["BoltzTraP2 interpolated the bands from 330 irreducible k-points. The sums over the Fermi surface are at 300 K, without spin–orbit coupling. The plasma frequency is Drude's, unscreened. All electrons are taken to have one mean free path λ, which isn't calculated. Correlations that make electrons heavier are left out.", "These are the figures of the magnetic order that is given, and can change much with that order.", "The remaining notes are on the crystal's structure and ground state.", "r²SCAN can give a metal moments that are too large, or that the real one lacks, and can choose the wrong order."], "structure": {"cell": {"a": 3.154, "c": 8.271}, "sites": [["Hf", "2g", 0, 0, 0.2745], ["Zr", "1c", 0.5, 0.5, 0], ["Mn", "1d", 0.5, 0.5, 0.5]], "relaxed_in": "r²SCAN", "starting_structure": "a calculated one from the Alexandria database"}, "values": {"plasma_frequency_eV": 3.43, "rms_fermi_velocity_1e5_m_per_s": 3.07, "resistivity_times_mean_free_path_1e-16_ohm_m2": 13.9, "lowest_plasma_frequency_eV": 2.17, "highest_plasma_frequency_eV": 3.91, "resistivity_times_mean_free_path_along_best_axis_1e-16_ohm_m2": 10.7, "resistivity_times_mean_free_path_along_worst_axis_1e-16_ohm_m2": 34.4}, "ground_state": {"method": "r²SCAN", "program": "dft", "energy_above_hull_meV_per_atom": 102, "magnetic_order": "antiferromagnetic"}, "notes_on_the_results": {"notes": ["The plasma frequency is 3.91 eV in the ab plane and 2.17 along c, with a root mean square of 3.43. On their own k-mesh, these sums have 0.98 states per eV and atom at the Fermi level.", "The resistivity times λ is 10.7 × 10⁻¹⁶ Ω m² in the ab plane and 34.4 along c, with a harmonic mean of 13.9."]}, "run_times": {"this_property": ["r²SCAN single point with band energies, 5 runs (8 atoms, 512 k-points, spin-polarised): from 11 s (bands at 63 k-points) to 65 s (bands at 320 k-points) on 16 vCPUs, summing to 2.9 min.", "BoltzTraP2, band interpolation and Boltzmann transport, 3 runs (8 atoms): from 5 s (20 bands, 63 irreducible k-points) to 8 s (22 bands, 144 irreducible k-points) on 4 vCPUs (AMD EPYC), summing to 20 s.", "Together these used 47 vCPU-minutes."]}}